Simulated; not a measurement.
{"material": "amorphous SiO₂/largely crystalline HfO₂ with an oxide layer of 50% Ag and 50% V", "family": "dipole layers between amorphous silica and largely crystalline hafnia", "design": {"dopant": "Ag", "codopant": "V", "share": 50}, "added_cations_1e14_per_cm2": {"Ag": 3.63, "V": 3.63}, "method": "Learned potentials made this structure. NEP89 quenched the two films, and PET-MAD relaxed them, and then, with every mass set to 25 u, melted the middle of the stack at 5000 K, held it at 3200 K for 4.5 ps, cooled it to 1400 K in 9 ps and then to 100 K, and relaxed it. r²SCAN at 500 eV (PAW, Γ point, dipole correction) then relaxed it for up to 12 steps, towards 0.12 eV/Å. Atoms tagged 0 stayed where the potentials put them, and those tagged 2 moved as one body. The undoped stacks' and crystalline oxides' values were calculated beforehand in the DFT code, with the same PAW files. A threshold shift is the vacuum step of a blank, which is the same stack with a layer of HfO₂, less this stack's.", "check_against_measurements": "This method missed its check: for six elements, differences between mean shifts were 0.32 V off, where 0.25 was allowed and predicting no change gives 0.44. That supports a large change's direction, and not its size. The other quantities are unchecked. No measured shift was compared for Ag. No measured shift was compared for V.", "limits": "There is no silicon channel, gate metal or fixed charge, and the layer was put at the interface by hand. The potentials have no explicit long-range electrostatics. PET-MAD's energies favour large dipoles more than r²SCAN's do, so it probably exaggerates differences between layers. The slab's free faces can set its gap. The melt's height is fixed by an assumed volume for each oxide, which the added thickness mostly repeats.", "note": "This is one small glass. Its step scatters from glass to glass by 0.6 to 1.2 V, depending on the layer, so only the mean of many is a prediction. A state's shares are as the DFT code divides it among the atoms, and another division would give other shares.", "zero_of_the_shifts": "The blank only adds HfO₂ to HfO₂, which should shift nothing, yet its vacuum step lies 0.26 ± 0.05 V from that of the stack with no layer, for an unknown cause. So the zero of these shifts is unsure by about that much, and those from the blank were mostly more negative than the measured ones.", "threshold_shift_of_all_cells_V": {"mean": -0.588, "standard_error": 0.077, "cells": 123, "mean_from_the_stack_with_no_layer": -0.32}, "r2SCAN": {"vacuum_step_hafnia_less_silica_eV": -0.235, "slab_gap_eV": 1.8, "highest_filled_state_shares": {"O": 0.4, "Si": 0.01, "Hf": 0.01, "Ag": 0.55, "V": 0.03}, "lowest_empty_state_shares": {"O": 0.25, "Si": 0.01, "Hf": 0.01, "Ag": 0.02, "V": 0.71}, "threshold_shift_V": -1.032, "largest_force_left_eV_per_angstrom": 0.05, "dopants": {"Ag": {"effective_coordination_number": 3.68, "oxygen_bond_angstrom": 2.358, "share_of_its_oxygens_on_Si": 0.23, "share_of_its_oxygens_on_Hf": 0.54}, "V": {"effective_coordination_number": 3.72, "oxygen_bond_angstrom": 1.705, "share_of_its_oxygens_on_Si": 0.21, "share_of_its_oxygens_on_Hf": 0.43}}, "Si_O_Si_bridges": 44, "oxygens_on_one_Si": 8, "O_O_bonds": 0}, "structure_from_the_learned_potentials": {"cell_angstrom": [10.5, 10.5, 29.0], "elements": "O O Si O O O O O O Si Si O Si Si Si O O O Si O O O Si O O O Si Si O O Si O O O Si O Si O O Si O O O O O Si O Si O Si Si O O Si Si Si O O O O O Si O O O O Si Si O O O O Hf O O Hf Hf O O Hf O O O Hf O O O O O O O O O Hf O O O Hf Hf O O Hf O Hf O O Hf O Hf O Hf O O O Hf O Hf Hf O O O O O Hf Hf O Hf Hf Hf Hf O O O O O O Hf O O O O Hf O O Ag O O O Ag V O Ag V O O O O O O O Ag V O V", "tags": "01111011100000101111101111100001011011100010001001100011011011101101010121122121111122211211222211222111122221212111122222112112111111221122222211111111111111111111", "positions_angstrom": [[4.499, 5.243, 7.913], [1.795, 2.543, 9.734], [3.915, 1.596, 12.635], [7.435, 6.332, 15.888], [1.576, 0.053, 10.691], [5.368, 9.921, 7.743], [3.342, 6.797, 16.056], [8.598, 0.446, 10.079], [8.229, 6.324, 10.898], [0.792, 3.009, 8.564], [7.914, 2.068, 6.289], [8.447, 5.785, 8.422], [2.76, 0.124, 5.549], [0.438, 2.083, 5.779], [7.63, 6.749, 9.457], [2.792, 8.955, 5.135], [1.865, 6.26, 12.234], [7.824, 8.37, 9.259], [0.792, 7.193, 13.053], [6.034, 6.508, 9.505], [10.248, 8.992, 9.766], [0.823, 3.657, 5.394], [4.352, 9.392, 11.086], [5.943, 1.241, 9.721], [5.889, 3.783, 16.336], [7.738, 2.697, 10.963], [1.411, 1.634, 11.05], [3.788, 9.513, 7.936], [1.086, 4.467, 7.845], [6.609, 2.054, 5.284], [2.963, 7.455, 5.966], [5.941, 9.261, 11.461], [4.731, 3.863, 5.659], [5.194, 2.35, 11.927], [4.946, 5.308, 9.447], [4.02, 1.155, 5.13], [2.812, 6.841, 11.042], [7.18, 4.276, 14.116], [6.85, 9.892, 13.985], [8.201, 5.135, 6.966], [9.337, 1.757, 5.536], [6.716, 5.608, 6.396], [10.351, 1.852, 11.484], [8.079, 3.522, 6.993], [2.84, 0.066, 7.168], [6.01, 0.874, 8.159], [5.64, 3.93, 9.916], [5.057, 2.26, 5.817], [9.622, 5.495, 6.195], [9.099, 1.977, 10.431], [6.142, 2.577, 10.641], [3.342, 8.028, 7.443], [1.396, 0.926, 5.089], [5.08, 5.308, 6.384], [1.038, 9.024, 10.713], [8.448, 7.225, 12.205], [7.493, 1.018, 7.48], [3.899, 0.054, 12.117], [3.628, 5.653, 10.331], [1.676, 6.366, 5.983], [1.872, 7.769, 10.085], [8.598, 7.014, 16.789], [9.774, 2.869, 9.239], [4.261, 6.503, 5.586], [3.805, 9.602, 9.582], [8.609, 8.807, 11.746], [0.707, 5.04, 6.332], [8.739, 9.346, 10.192], [0.707, 1.94, 7.361], [2.444, 2.14, 12.179], [5.08, 1.998, 7.43], [9.757, 6.665, 12.934], [9.226, 4.784, 22.372], [5.661, 10.312, 20.292], [5.43, 8.449, 16.707], [3.975, 2.197, 23.478], [7.475, 2.198, 23.48], [4.116, 1.865, 14.196], [5.724, 6.146, 23.853], [2.235, 9.408, 18.311], [2.24, 2.363, 20.063], [8.276, 7.58, 18.341], [7.293, 10.15, 18.296], [9.283, 9.623, 17.931], [0.471, 8.921, 22.096], [9.227, 3.342, 23.902], [3.974, 8.92, 22.093], [4.661, 8.38, 14.06], [3.907, 2.617, 18.158], [3.978, 6.198, 21.894], [7.365, 5.032, 18.187], [5.899, 7.523, 19.808], [7.469, 8.919, 22.095], [9.219, 10.033, 22.38], [7.472, 6.2, 21.894], [9.22, 0.898, 23.852], [2.398, 5.148, 20.145], [1.188, 6.58, 16.462], [5.722, 10.036, 22.382], [7.479, 3.67, 22.086], [2.224, 3.34, 23.896], [0.454, 1.373, 19.822], [3.58, 8.024, 18.918], [5.696, 3.72, 18.454], [9.086, 5.009, 20.136], [0.475, 6.201, 21.893], [5.727, 4.786, 22.371], [5.723, 0.901, 23.859], [0.471, 7.443, 23.482], [9.234, 10.259, 20.033], [3.973, 7.444, 23.482], [0.893, 8.013, 17.841], [9.219, 8.588, 23.907], [5.79, 5.016, 20.227], [9.039, 3.726, 18.526], [4.086, 0.009, 18.223], [7.512, 6.247, 19.771], [0.473, 2.197, 23.476], [2.222, 6.144, 23.849], [3.977, 3.668, 22.084], [2.223, 0.898, 23.849], [0.471, 0.949, 21.893], [9.124, 0.683, 16.68], [7.429, 1.117, 19.783], [7.469, 7.444, 23.484], [3.843, 7.94, 11.621], [2.357, 3.898, 18.566], [2.222, 10.032, 22.377], [5.573, 9.095, 18.641], [4.086, 6.317, 19.808], [9.103, 8.448, 16.198], [9.145, 2.304, 20.034], [7.422, 2.495, 18.28], [2.249, 10.284, 20.194], [3.98, 0.949, 21.895], [2.222, 8.587, 23.905], [3.95, 1.273, 19.84], [9.814, 5.941, 16.912], [7.47, 0.95, 21.896], [0.475, 3.67, 22.082], [5.72, 8.591, 23.911], [2.226, 4.784, 22.371], [9.223, 6.146, 23.851], [5.725, 3.344, 23.897], [4.203, 1.079, 16.222], [4.158, 5.128, 18.245], [5.675, 2.323, 20.008], [0.445, 3.041, 18.421], [2.519, 3.196, 15.292], [6.122, 8.717, 13.174], [8.671, 1.538, 14.126], [6.461, 1.854, 14.287], [9.457, 1.966, 15.541], [1.09, 7.254, 14.605], [0.83, 8.662, 12.304], [0.599, 0.145, 18.206], [1.804, 4.752, 16.818], [0.554, 2.096, 15.224], [7.134, 7.266, 13.16], [2.866, 9.374, 16.235], [9.241, 9.729, 14.278], [7.289, 4.53, 15.691], [8.757, 3.549, 16.244], [4.048, 8.248, 15.738]]}, "structure_after_r2SCAN": {"cell_angstrom": [10.5, 10.5, 29.0], "elements": "O O Si O O O O O O Si Si O Si Si Si O O O Si O O O Si O O O Si Si O O Si O O O Si O Si O O Si O O O O O Si O Si O Si Si O O Si Si Si O O O O O Si O O O O Si Si O O O O Hf O O Hf Hf O O Hf O O O Hf O O O O O O O O O Hf O O O Hf Hf O O Hf O Hf O O Hf O Hf O Hf O O O Hf O Hf Hf O O O O O Hf Hf O Hf Hf Hf Hf O O O O O O Hf O O O O Hf O O Ag O O O Ag V O Ag V O O O O O O O Ag V O V", "tags": "01111011100000101111101111100001011011100010001001100011011011101101010121122121111122211211222211222111122221212111122222112112111111221122222211111111111111111111", "positions_angstrom": [[4.499, 5.243, 7.913], [1.822, 2.544, 9.712], [4.038, 1.656, 12.639], [8.243, 6.514, 15.95], [1.669, 0.073, 10.737], [5.368, 9.921, 7.743], [3.864, 7.232, 16.094], [8.693, 0.443, 10.077], [8.314, 6.34, 10.929], [0.792, 3.009, 8.564], [7.914, 2.068, 6.289], [8.447, 5.785, 8.422], [2.76, 0.124, 5.549], [0.438, 2.083, 5.779], [7.703, 6.764, 9.487], [2.792, 8.955, 5.135], [2.01, 6.256, 12.257], [7.951, 8.368, 9.25], [0.973, 7.197, 13.107], [6.105, 6.54, 9.492], [10.376, 8.995, 9.8], [0.823, 3.657, 5.394], [4.454, 9.43, 11.08], [5.983, 1.268, 9.712], [6.642, 4.005, 16.417], [7.805, 2.678, 10.983], [1.5, 1.658, 11.064], [3.788, 9.513, 7.936], [1.086, 4.467, 7.845], [6.609, 2.054, 5.284], [2.963, 7.455, 5.966], [6.071, 9.307, 11.336], [4.731, 3.863, 5.659], [5.282, 2.451, 11.907], [5.028, 5.331, 9.429], [4.02, 1.155, 5.13], [2.947, 6.87, 11.081], [7.819, 4.474, 14.131], [7.28, 10.162, 13.707], [8.201, 5.135, 6.966], [9.337, 1.757, 5.536], [6.716, 5.608, 6.396], [10.434, 1.874, 11.492], [8.079, 3.522, 6.993], [2.84, 0.066, 7.168], [6.01, 0.874, 8.159], [5.768, 3.958, 9.847], [5.057, 2.26, 5.817], [9.622, 5.495, 6.195], [9.173, 1.972, 10.454], [6.22, 2.609, 10.613], [3.342, 8.028, 7.443], [1.396, 0.926, 5.089], [5.08, 5.308, 6.384], [1.16, 9.034, 10.765], [8.607, 7.231, 12.239], [7.493, 1.018, 7.48], [4.06, 0.125, 12.09], [3.756, 5.679, 10.364], [1.676, 6.366, 5.983], [1.988, 7.777, 10.124], [9.328, 7.173, 16.963], [9.79, 2.877, 9.243], [4.261, 6.503, 5.586], [3.841, 9.605, 9.585], [8.716, 8.807, 11.737], [0.707, 5.04, 6.332], [8.86, 9.344, 10.188], [0.707, 1.94, 7.361], [2.565, 2.177, 12.157], [5.08, 1.998, 7.43], [9.928, 6.696, 12.968], [10.044, 5.066, 22.458], [6.47, 10.571, 20.358], [6.084, 8.768, 16.708], [4.792, 2.479, 23.563], [8.292, 2.48, 23.565], [4.306, 1.93, 14.182], [6.542, 6.428, 23.938], [3.026, 9.69, 18.415], [3.06, 2.656, 20.139], [9.02, 7.838, 18.463], [8.116, 10.392, 18.376], [10.148, 9.826, 18.032], [1.288, 9.203, 22.182], [10.045, 3.624, 23.987], [4.792, 9.202, 22.179], [5.069, 8.752, 14.033], [4.714, 2.878, 18.229], [4.796, 6.48, 21.98], [8.135, 5.316, 18.27], [6.668, 7.792, 19.835], [8.287, 9.201, 22.18], [10.037, 10.315, 22.465], [8.29, 6.482, 21.98], [10.038, 1.18, 23.938], [3.195, 5.425, 20.223], [1.809, 6.846, 16.539], [6.54, 10.318, 22.468], [8.297, 3.952, 22.172], [3.041, 3.621, 23.981], [1.265, 1.676, 19.916], [4.31, 8.274, 19.001], [6.51, 3.985, 18.544], [9.878, 5.288, 20.213], [1.293, 6.482, 21.978], [6.545, 5.068, 22.456], [6.541, 1.183, 23.944], [1.289, 7.725, 23.568], [10.048, 10.531, 20.116], [4.791, 7.726, 23.568], [1.581, 8.362, 17.892], [10.036, 8.87, 23.992], [6.588, 5.282, 20.32], [9.864, 4.047, 18.59], [4.879, 0.268, 18.315], [8.275, 6.504, 19.885], [1.291, 2.479, 23.562], [3.04, 6.426, 23.934], [4.795, 3.95, 22.17], [3.041, 1.18, 23.935], [1.288, 1.231, 21.979], [9.926, 0.838, 16.718], [8.259, 1.383, 19.849], [8.287, 7.726, 23.569], [3.961, 7.99, 11.663], [3.171, 4.184, 18.65], [3.04, 10.313, 22.463], [6.383, 9.382, 18.679], [4.88, 6.595, 19.89], [9.9, 8.563, 16.311], [9.961, 2.59, 20.102], [8.249, 2.776, 18.356], [3.062, 10.57, 20.282], [4.798, 1.231, 21.981], [3.04, 8.869, 23.991], [4.765, 1.535, 19.929], [10.527, 6.083, 17.224], [8.288, 1.232, 21.982], [1.293, 3.951, 22.168], [6.538, 8.873, 23.997], [3.044, 5.065, 22.456], [10.041, 6.428, 23.936], [6.543, 3.626, 23.983], [4.758, 1.582, 16.295], [4.965, 5.399, 18.33], [6.491, 2.589, 20.078], [1.259, 3.323, 18.479], [2.844, 3.46, 15.371], [6.475, 8.928, 13.049], [8.952, 1.718, 14.302], [6.745, 2.142, 14.202], [9.998, 2.128, 15.539], [1.383, 7.2, 14.64], [0.988, 8.667, 12.357], [1.397, 0.445, 18.31], [2.55, 5.076, 16.922], [1.013, 2.257, 14.942], [7.314, 7.364, 13.214], [3.571, 9.829, 16.309], [9.407, 9.862, 14.528], [8.012, 4.731, 15.699], [9.474, 3.772, 16.249], [4.662, 8.651, 15.78]]}, "run_times": ["melt and quench of 2 cells with the learned potential PET-MAD, 64 runs (164 atoms): 2,254 to 5,257 s each on 4 vCPUs (AMD EPYC, Intel Xeon).", "r²SCAN relaxation, 126 runs (164 atoms): 85 to 1,202 s each on 16 vCPUs (AMD EPYC, Intel Xeon).", "HSE06 single point, 4 runs (164 atoms): 884 to 1,703 s each on 16 vCPUs (Intel Xeon)."]}